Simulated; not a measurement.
{"material": "amorphous SiO₂/largely crystalline HfO₂ with an oxide layer of 50% Gd and 50% Ho", "family": "dipole layers between amorphous silica and largely crystalline hafnia", "design": {"dopant": "Ho", "codopant": "Gd", "share": 50}, "added_cations_1e14_per_cm2": {"Gd": 3.63, "Ho": 3.63}, "method": "Learned potentials made this structure. NEP89 quenched the two films, and PET-MAD relaxed them, and then, with every mass set to 25 u, melted the middle of the stack at 5000 K, held it at 3200 K for 4.5 ps, cooled it to 1400 K in 9 ps and then to 100 K, and relaxed it. r²SCAN in VASP at 420 eV (PAW, Γ point, dipole correction) then relaxed it for up to 12 steps, towards 0.12 eV/Å. Atoms tagged 0 stayed where the potentials put them, and those tagged 2 moved as one body. A threshold shift is the vacuum step of a blank, which is the same stack with a layer of HfO₂, less this stack's. The learned potential is poor for open 4f shells, so it melted Y in place of Gd, and only the DFT relaxation tells the two apart. There Gd is trivalent, with its 4f electrons held in the core, so their levels are left out of the gap. The learned potential is poor for open 4f shells, so it melted Y in place of Ho, and only the DFT relaxation tells the two apart. There Ho is trivalent, with its 4f electrons held in the core, so their levels are left out of the gap. Our DFT code has no PAW file of Eu, Gd or Yb with 4f in the core, so VASP calculated these cells. The undoped ones are our DFT code's.", "check_against_measurements": "This method missed its check: for six elements, differences between mean shifts were 0.32 V off, where 0.25 was allowed and predicting no change gives 0.44. That supports a large change's direction, and not its size. The other quantities are unchecked. Measured with Gd alone, in other stacks: about −0.35 V from a cap of unknown dose, though +0.11 V without the gate's silicon overlayer (Caraveo-Frescas et al., Applied Physics Letters, 2012). No measured shift was compared for Ho.", "limits": "There is no silicon channel, gate metal or fixed charge, and the layer was put at the interface by hand. The potentials have no explicit long-range electrostatics. PET-MAD's energies favour large dipoles more than r²SCAN's do, so it probably exaggerates differences between layers. The slab's free faces can set its gap. The melt's height is fixed by an assumed volume for each oxide, which the added thickness mostly repeats.", "note": "This is one small glass. Its step scatters from glass to glass by 0.6 to 1.2 V, depending on the layer, so only the mean of many is a prediction. A state's shares are of its weight inside VASP's PAW spheres, and another division would give other shares.", "caution": "Some of these results are doubtful; see the notes after them.", "zero_of_the_shifts": "The blank only adds HfO₂ to HfO₂, which should shift nothing, yet its vacuum step lies 0.26 ± 0.05 V from that of the stack with no layer, for an unknown cause. So the zero of these shifts is unsure by about that much, and those from the blank were mostly more negative than the measured ones.", "threshold_shift_of_all_cells_V": {"mean": -0.358, "standard_error": 0.07, "cells": 127, "mean_from_the_stack_with_no_layer": -0.099}, "r2SCAN": {"vacuum_step_hafnia_less_silica_eV": -1.551, "slab_gap_eV": 4.005, "highest_filled_state_shares": {"O": 0.98, "Si": 0.01, "Hf": 0.0, "Gd": 0.01, "Ho": 0.0}, "lowest_empty_state_shares": {"O": 0.14, "Si": 0.0, "Hf": 0.86, "Gd": 0.0, "Ho": 0.0}, "threshold_shift_V": 0.031, "largest_force_left_eV_per_angstrom": 0.142, "dopants": {"Gd": {"effective_coordination_number": 4.91, "oxygen_bond_angstrom": 2.289, "share_of_its_oxygens_on_Si": 0.68, "share_of_its_oxygens_on_Hf": 0.37}, "Ho": {"effective_coordination_number": 5.52, "oxygen_bond_angstrom": 2.244, "share_of_its_oxygens_on_Si": 0.45, "share_of_its_oxygens_on_Hf": 0.6}}, "Si_O_Si_bridges": 40, "oxygens_on_one_Si": 16, "O_O_bonds": 0}, "structure_from_the_learned_potentials": {"cell_angstrom": [10.5, 10.5, 29.0], "elements": "O Si O Si O O O Si O O Si Si O O Si Si O Si O Si O O O O O O Si O O Si Si O Si O O O O O O O O O Si O Si Si Si Si O O O O O O O O Si Si O O O O Si Si O O Si O O O O Si O O Hf O Hf O O O O O O O Hf Hf O Hf O O O O O O O O O O O Hf O Hf O O O Hf Hf O Hf O Hf O O O O Hf O O O O O Hf Hf Hf O Hf O Hf O O O O O Hf Hf O Hf Hf Hf O Hf O Hf O O Gd Ho Gd O O O O Ho Ho Gd O O Gd Ho O O O O O", "tags": "10011010111001110001011000111001110010000001100101111000100010110011111012112111111111122212211122222221211122212221212122211111222121122221112211111111111111111111", "positions_angstrom": [[7.246, 3.549, 11.712], [8.084, 5.656, 6.565], [2.458, 1.23, 7.762], [0.649, 1.429, 11.985], [4.206, 6.102, 9.883], [4.621, 7.228, 5.47], [2.506, 3.109, 9.805], [8.967, 0.831, 7.15], [3.628, 7.302, 12.107], [7.208, 9.948, 10.767], [2.922, 3.328, 11.341], [7.81, 8.662, 6.767], [7.625, 8.585, 8.4], [8.465, 6.839, 10.673], [2.219, 6.42, 11.979], [6.553, 9.129, 9.531], [8.011, 5.58, 8.194], [2.859, 3.557, 5.732], [8.404, 7.239, 6.238], [4.941, 6.861, 11.128], [5.014, 1.647, 7.208], [5.654, 9.576, 13.092], [9.874, 2.51, 11.93], [6.356, 9.006, 6.135], [0.539, 3.223, 7.93], [4.599, 8.04, 7.934], [6.068, 2.505, 11.228], [9.302, 4.466, 10.288], [8.265, 9.742, 13.17], [5.016, 5.669, 5.884], [3.93, 6.607, 8.36], [6.354, 1.287, 12.287], [1.203, 7.401, 9.14], [2.602, 4.839, 11.834], [9.648, 1.973, 6.201], [4.716, 5.544, 7.462], [0.914, 0.851, 10.472], [10.43, 6.488, 8.918], [6.643, 5.344, 5.8], [5.637, 10.237, 8.724], [2.336, 6.854, 8.118], [2.965, 3.714, 7.344], [6.07, 1.26, 8.355], [9.006, 4.753, 13.076], [6.946, 10.178, 12.359], [10.417, 3.417, 6.411], [4.815, 8.59, 6.404], [2.729, 10.046, 15.43], [9.85, 0.458, 8.444], [9.765, 9.418, 10.769], [2.783, 1.175, 15.715], [2.063, 2.304, 12.278], [1.549, 7.102, 10.688], [3.967, 4.629, 5.138], [7.546, 1.38, 7.708], [0.984, 8.976, 9.009], [6.478, 2.454, 16.246], [3.644, 0.997, 6.619], [3.87, 9.921, 6.189], [9.304, 4.615, 6.18], [4.521, 2.94, 11.556], [1.226, 3.705, 5.429], [9.002, 5.896, 9.495], [8.941, 3.818, 11.721], [8.76, 9.914, 6.362], [3.258, 1.998, 5.373], [0.093, 10.18, 9.664], [7.487, 3.642, 15.737], [6.111, 2.204, 9.667], [1.051, 6.622, 13.068], [0.409, 0.35, 13.12], [2.073, 2.758, 8.296], [3.66, 5.216, 17.522], [3.18, 9.184, 22.041], [8.408, 4.154, 17.691], [6.905, 7.511, 17.96], [1.428, 8.069, 22.326], [8.28, 7.823, 20.232], [6.479, 10.111, 18.901], [7.138, 2.206, 17.78], [10.053, 7.99, 18.293], [8.693, 5.426, 19.292], [3.173, 9.89, 13.888], [3.398, 10.176, 18.995], [10.177, 1.849, 19.643], [3.564, 4.494, 15.611], [2.984, 2.691, 18.147], [10.178, 0.156, 23.429], [8.427, 4.254, 23.855], [4.926, 4.253, 23.862], [4.749, 5.222, 20.01], [8.43, 1.448, 23.804], [1.43, 9.508, 23.853], [5.056, 7.725, 20.098], [9.431, 7.483, 14.514], [1.442, 7.924, 20.246], [10.177, 9.184, 22.04], [8.426, 9.506, 23.855], [4.927, 6.697, 23.805], [3.179, 5.404, 23.431], [10.175, 1.407, 21.844], [3.18, 0.153, 23.432], [1.425, 6.698, 23.798], [8.37, 2.723, 20.187], [1.424, 1.449, 23.802], [8.275, 9.061, 18.576], [10.278, 6.579, 19.757], [1.583, 3.964, 15.607], [6.678, 0.154, 23.431], [3.18, 3.934, 22.04], [8.426, 2.818, 22.329], [3.044, 7.636, 18.149], [6.674, 3.935, 22.042], [3.18, 1.407, 21.849], [4.928, 9.505, 23.858], [1.231, 2.226, 16.739], [6.672, 6.658, 21.849], [8.393, 9.219, 16.523], [6.675, 9.186, 22.039], [1.413, 2.559, 20.329], [10.177, 6.656, 21.845], [8.426, 8.069, 22.329], [6.676, 5.403, 23.433], [3.056, 6.42, 19.667], [6.238, 1.197, 15.306], [8.074, 7.293, 15.976], [6.553, 4.764, 18.317], [4.703, 3.873, 18.488], [1.43, 4.256, 23.855], [3.179, 6.657, 21.848], [4.931, 1.448, 23.807], [1.062, 0.828, 18.468], [8.429, 6.695, 23.799], [2.987, 1.437, 19.648], [6.625, 6.339, 19.703], [10.179, 3.932, 22.04], [4.928, 8.067, 22.33], [1.429, 2.818, 22.328], [10.179, 5.404, 23.428], [10.129, 3.093, 18.029], [6.917, 1.359, 19.665], [1.339, 5.433, 19.479], [4.927, 2.817, 22.332], [6.676, 1.409, 21.847], [3.523, 6.171, 14.737], [9.825, 10.167, 14.865], [4.562, 7.989, 14.186], [9.501, 7.953, 12.158], [6.497, 6.79, 14.938], [1.307, 9.462, 15.965], [10.258, 1.508, 15.791], [4.013, 9.236, 16.106], [1.496, 9.1, 18.248], [4.864, 8.823, 18.118], [0.016, 5.451, 14.597], [4.987, 2.26, 19.962], [5.664, 8.072, 10.363], [4.59, 1.228, 13.918], [6.576, 4.825, 13.755], [5.052, 3.169, 16.606], [8.864, 0.292, 19.439], [4.781, 3.588, 14.159], [5.838, 6.105, 12.192], [9.126, 5.596, 16.439]]}, "structure_after_r2SCAN": {"cell_angstrom": [10.5, 10.5, 29.0], "elements": "O Si O Si O O O Si O O Si Si O O Si Si O Si O Si O O O O O O Si O O Si Si O Si O O O O O O O O O Si O Si Si Si Si O O O O O O O O Si Si O O O O Si Si O O Si O O O O Si O O Hf O Hf O O O O O O O Hf Hf O Hf O O O O O O O O O O O Hf O Hf O O O Hf Hf O Hf O Hf O O O O Hf O O O O O Hf Hf Hf O Hf O Hf O O O O O Hf Hf O Hf Hf Hf O Hf O Hf O O Gd Ho Gd O O O O Ho Ho Gd O O Gd Ho O O O O O", "tags": "10011010111001110001011000111001110010000001100101111000100010110011111012112111111111122212211122222221211122212221212122211111222121122221112211111111111111111111", "positions_angstrom": [[7.253, 3.566, 11.686], [8.084, 5.656, 6.565], [2.458, 1.23, 7.762], [0.655, 1.467, 11.95], [4.189, 6.106, 9.879], [4.621, 7.228, 5.47], [2.514, 3.133, 9.798], [8.967, 0.831, 7.15], [3.636, 7.308, 12.116], [7.209, 9.964, 10.744], [2.923, 3.372, 11.33], [7.81, 8.662, 6.767], [7.625, 8.585, 8.4], [8.44, 6.88, 10.635], [2.206, 6.453, 11.99], [6.552, 9.128, 9.523], [8.011, 5.58, 8.194], [2.859, 3.557, 5.732], [8.404, 7.239, 6.238], [4.932, 6.871, 11.109], [5.014, 1.647, 7.208], [5.589, 9.602, 13.005], [9.901, 2.569, 11.91], [6.356, 9.006, 6.135], [0.539, 3.223, 7.93], [4.599, 8.04, 7.934], [6.072, 2.542, 11.202], [9.303, 4.498, 10.282], [8.211, 9.811, 13.147], [5.016, 5.669, 5.884], [3.93, 6.607, 8.36], [6.337, 1.319, 12.249], [1.203, 7.402, 9.137], [2.582, 4.868, 11.835], [9.648, 1.973, 6.201], [4.716, 5.544, 7.462], [0.937, 0.886, 10.44], [10.43, 6.488, 8.918], [6.643, 5.344, 5.8], [5.637, 10.237, 8.724], [2.336, 6.854, 8.118], [2.965, 3.714, 7.344], [6.07, 1.26, 8.355], [8.964, 4.809, 13.051], [6.897, 10.216, 12.32], [10.417, 3.417, 6.411], [4.815, 8.59, 6.404], [2.644, 10.161, 15.332], [9.85, 0.458, 8.444], [9.756, 9.481, 10.76], [2.67, 1.29, 15.606], [2.094, 2.315, 12.269], [1.562, 7.122, 10.684], [3.967, 4.629, 5.138], [7.546, 1.38, 7.708], [0.984, 8.976, 9.009], [6.344, 2.606, 16.157], [3.644, 0.997, 6.619], [3.87, 9.921, 6.189], [9.304, 4.615, 6.18], [4.52, 2.961, 11.563], [1.226, 3.705, 5.429], [8.994, 5.917, 9.485], [8.933, 3.856, 11.712], [8.76, 9.914, 6.362], [3.258, 1.998, 5.373], [0.11, 10.199, 9.651], [7.402, 3.748, 15.655], [6.084, 2.232, 9.646], [1.025, 6.672, 13.062], [0.394, 0.388, 13.072], [2.073, 2.758, 8.296], [3.501, 5.332, 17.555], [3.062, 9.303, 21.877], [8.292, 4.254, 17.654], [6.792, 7.632, 17.844], [1.309, 8.189, 22.163], [8.172, 7.963, 20.09], [6.359, 10.234, 18.775], [6.99, 2.339, 17.691], [9.931, 8.135, 18.154], [8.576, 5.553, 19.21], [3.085, 9.977, 13.789], [3.283, 10.292, 18.86], [10.065, 1.96, 19.503], [3.478, 4.66, 15.589], [2.915, 2.782, 18.017], [10.06, 0.276, 23.266], [8.309, 4.373, 23.692], [4.808, 4.373, 23.699], [4.654, 5.345, 19.936], [8.311, 1.568, 23.641], [1.312, 9.627, 23.689], [4.934, 7.847, 19.951], [9.371, 7.556, 14.511], [1.316, 8.052, 20.093], [10.059, 9.303, 21.876], [8.308, 9.625, 23.692], [4.809, 6.816, 23.642], [3.061, 5.523, 23.268], [10.057, 1.526, 21.681], [3.062, 0.272, 23.268], [1.307, 6.817, 23.634], [8.26, 2.852, 20.024], [1.306, 1.569, 23.638], [8.149, 9.195, 18.449], [10.16, 6.728, 19.612], [1.531, 4.077, 15.571], [6.56, 0.274, 23.268], [3.062, 4.053, 21.877], [8.308, 2.938, 22.166], [2.933, 7.775, 18.008], [6.556, 4.054, 21.878], [3.061, 1.526, 21.686], [4.81, 9.624, 23.695], [1.151, 2.343, 16.647], [6.554, 6.777, 21.686], [8.248, 9.332, 16.422], [6.557, 9.305, 21.876], [1.297, 2.676, 20.176], [10.059, 6.776, 21.681], [8.308, 8.189, 22.165], [6.558, 5.522, 23.27], [2.946, 6.513, 19.485], [6.041, 1.358, 15.227], [7.965, 7.396, 15.908], [6.439, 4.894, 18.233], [4.613, 3.991, 18.443], [1.312, 4.375, 23.691], [3.061, 6.776, 21.684], [4.813, 1.567, 23.644], [0.959, 0.94, 18.355], [8.311, 6.814, 23.636], [2.866, 1.547, 19.513], [6.51, 6.469, 19.576], [10.061, 4.051, 21.876], [4.81, 8.186, 22.167], [1.311, 2.938, 22.164], [10.061, 5.523, 23.265], [10.026, 3.2, 17.907], [6.812, 1.461, 19.543], [1.202, 5.577, 19.338], [4.809, 2.936, 22.168], [6.558, 1.528, 21.684], [3.409, 6.355, 14.782], [9.754, 10.259, 14.821], [4.486, 8.122, 14.163], [9.487, 7.987, 12.15], [6.418, 6.879, 14.836], [1.24, 9.563, 15.894], [10.182, 1.667, 15.671], [3.945, 9.378, 16.005], [1.391, 9.214, 18.134], [4.746, 8.96, 18.012], [-0.061, 5.501, 14.602], [4.872, 2.377, 19.853], [5.648, 8.088, 10.355], [4.429, 1.374, 13.764], [6.518, 4.908, 13.727], [4.964, 3.394, 16.538], [8.734, 0.423, 19.299], [4.664, 3.788, 14.112], [5.849, 6.058, 12.097], [8.978, 5.703, 16.415]]}, "notes_on_the_results": {"known_limit": "Where our DFT code holds a lanthanide's 4f shell in the core, it uses pslibrary's PAW files with an added f projector. That projector was set by agreement with VASP, so a repeat in VASP isn't wholly independent. "}, "run_times": ["melt and quench of 2 cells with the learned potential PET-MAD, 64 runs (164 atoms): 2,110 to 5,670 s each on 4 vCPUs (AMD EPYC, Intel Xeon).", "r²SCAN relaxation in VASP, 128 runs (164 atoms): 1,532 to 10,243 s each on 16 vCPUs (AMD EPYC, Intel Xeon).", "HSE06 single point in VASP, 4 runs (164 atoms): 1,679 to 2,540 s each on 16 vCPUs (AMD EPYC, Intel Xeon)."]}